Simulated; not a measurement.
{"formula": "Fe2Al5", "space_group": "P6_3/mmc", "property": "relaxed structure and formation energy", "method": {"name": "r²SCAN", "program": "dft", "known_error": "On magnetic metals in our tests, it missed measured formation enthalpies by 0.08 eV per atom and volumes by 2% on average. Its competing phases and elements may have used one too. Put on one zero, their energies agreed within 0.13 meV per atom in nine of ten, but about one magnetic run in fifty ended in another state."}, "notes": ["A learned potential took the relaxation's first steps, and DFT finished it. No distortion of lower symmetry was looked for, except any that an order of spins or orbitals brings, so the crystal may be unstable against one.", "The hull is built from a list of measured and predicted phases of these elements, in the same method. Most of those were relaxed by a learned potential and then loosely by DFT, which in a few left the potential's cell as it was.", "In our tests the cohesive energies of 22 transition metals missed by 0.4 eV per atom on average, and a compound carries its elements' errors in proportion.", "A label such as Fe1 counts that element's sites, in the structure's order.", "The formation energy is relative to ferromagnetic bcc Fe and fcc Al.", "Our list of phases has no other structure of this formula, so none was compared.", "r²SCAN puts the magnetic metals Cr, Fe and Co too low in energy beside many of their compounds, so one that has been made can seem unstable, most of all where that element is among its competing phases. In our tests, the formation energies of CoSb, Co₂P, Zr₂Co, HfCo₂, FeGe, FeSi and Cr₃Si lay about 0.1 to 0.2 eV per atom above measured ones, but those of Pt's alloys with Cr or Fe (CrPt₃, FePt, FePt₃ and Fe₃Pt) lay about as far below.", "r²SCAN can give a metal moments that are too large, or that the real one lacks, and can choose the wrong order."], "caution": "Some of these results are doubtful; see the notes after them.", "structure": {"cell": {"a": 7.599, "c": 7.802}, "sites": [["Fe", "2c", "1/3", "2/3", 0.25], ["Fe", "6h", 0.8792, 0.7584, 0.25], ["Al", "2a", 0, 0, 0], ["Al", "6h", 0.5319, 0.0638, 0.25], ["Al", "12k", 0.1981, 0.3962, 0.0514]], "relaxed_in": "r²SCAN", "before_relaxation": {"source": "a guess, made by putting other elements into another crystal's structure, and relaxing or resizing it with learned potentials", "space_group": "P6_3/mmc", "cell": {"a": 7.559, "c": 7.802}, "sites": [["Fe", "2c", "1/3", "2/3", 0.25], ["Fe", "6h", 0.8784, 0.7568, 0.25], ["Al", "2a", 0, 0, 0], ["Al", "6h", 0.5304, 0.0608, 0.25], ["Al", "12k", 0.198, 0.396, 0.0502]]}}, "values": {"formation_energy_eV_per_atom": -0.222, "energy_above_hull_meV_per_atom": 14, "cohesive_energy_eV_per_atom": 4.12, "band_gap_eV": 0.0, "states_at_fermi_level_per_eV_per_atom": 0.09, "unenhanced_sommerfeld_coefficient_mJ_per_K2_per_mol_of_atoms": 0.21, "density_g_per_cm3": 4.2, "volume_Å3_per_atom": 13.93, "magnetic_order": "antiferromagnetic", "kind_of_order_is_decided_in_this_method": true, "net_moment_μB_per_formula_unit": 0.0, "dimensions_of_bonding": 3, "is_polar": false, "nearest_neighbours_Å": {"Fe–Al": 2.36}, "neighbours": {"Fe1": "9 Al (6 at 2.36 and 3 at 2.61 Å)", "Fe2": "10 Al at 2.45 to 2.75 Å and 2 Fe at 2.75 Å [icosahedron]", "Al1": "6 Fe at 2.52 Å and 6 Al at 2.64 Å [icosahedron]", "Al2": "3 Fe (2 at 2.45 and 1 at 2.61 Å) and 10 Al (4 at 2.78, 4 at 2.95 and 2 at 3.07 Å)", "Al3": "4 Fe (1 at 2.36, 1 at 2.56 and 2 at 2.75 Å) and 7 Al at 2.64 to 2.95 Å"}, "lowest_mixture_of_other_formulas": [{"formula": "FeAl2", "space_group": "I4/mmm", "share_of_atoms": 0.514, "formation_energy_eV_per_atom": -0.251, "structure_is_by_analogy": true}, {"formula": "Fe4Al13", "space_group": "C2/m", "share_of_atoms": 0.486, "formation_energy_eV_per_atom": -0.221, "structure_is_from": "the Materials Project"}], "energy_above_that_mixture_meV_per_atom": 14}, "measured": ["Measured on Fe2Al5 (Cmcm): density 3.963 g/cm³ (X-ray).", "Measured on Fe2Al5 (orthorhombic, Cmcm): density 4.11 g/cm³.", "Measured on Fe2Al5 (Cmcm): formation enthalpy -178 kJ/mol (298 K, reaction of elemental powders, possibly incomplete, DSC reaction synthesis).", "Measured on Fe2Al5 (Cmcm): formation enthalpy -0.263 eV/atom (298 K, reaction of elemental powders, possibly incomplete, DSC reaction synthesis)."], "notes_on_the_results": {"notes": ["The states at the Fermi level are averaged over about 0.1 eV. Its bands overlap so little that this average may be what gives it most of them, so they and the Sommerfeld coefficient are only rough.", "The relaxed crystal is itself among the listed phases, one built by analogy with a form of Co₂Al₅.", "It has no gap, as the valence and conduction bands overlap, by at least 0.03 eV."]}, "run_times": {"relaxation_and_ground_state": ["The learned potential PET-OMat, first guess at the structure, which DFT may not use (28 atoms): 12 s on 4 vCPUs (AMD EPYC).", "r²SCAN single point (28 atoms, 3×3×3 k-mesh, spin-polarised): 40 s on 4 vCPUs (AMD EPYC).", "r²SCAN single point, 3 runs (spin-polarised, light settings): from 90 s (56 atoms, 90 k-points) to 3.3 min (28 atoms, 5×5×5 k-mesh) on 16 vCPUs (AMD EPYC), summing to 7.8 min.", "r²SCAN relaxation, 4 runs (spin-polarised): from 24 s (28 atoms, 5×5×5 k-mesh, 6 steps) to 64 s (56 atoms, 75 k-points, 8 steps) on 16 vCPUs (AMD EPYC), summing to 2.8 min.", "r²SCAN single point, 2 runs (28 atoms): 14 s (135 k-points, light settings) and 21 s (3×3×3 k-mesh, spin-polarised) on 4 vCPUs (AMD EPYC).", "r²SCAN single point, 22 runs (spin-polarised): from 9 s (28 atoms, 5×5×5 k-mesh, light settings) to 72 s (28 atoms, 135 k-points, light settings) on 16 vCPUs, summing to 12 min.", "r²SCAN relaxation, 2 runs (28 atoms, 5×5×5 k-mesh, spin-polarised): 4.6 min (6 steps) and 15 min (12 steps) on 16 vCPUs (AMD EPYC).", "r²SCAN relaxation (28 atoms, 5×5×5 k-mesh, spin-polarised, 6 steps): 12 min on 32 vCPUs (AMD EPYC).", "r²SCAN relaxation, with its SCF unconverged (28 atoms, 5×5×5 k-mesh, spin-polarised): 3.5 min on 16 vCPUs (AMD EPYC).", "r²SCAN single point with band energies, 3 runs (28 atoms, 7×7×7 k-mesh, spin-polarised): from 47 s (bands at 32 k-points) to 2.0 min (bands at 190 k-points) on 16 vCPUs (AMD EPYC), summing to 4.0 min.", "Together these used 20 vCPU-hours."]}}